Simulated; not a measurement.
{"formula": "Yb2Ru2O7", "space_group": "Fd-3m", "property": "orbital make-up of the electronic states", "method": {"name": "r²SCAN, with Löwdin's projections of the states", "program": "our DFT code", "known_error": "In our tests on 61 crystals, our DFT code and VASP agreed within 0.05 eV on a centre and 1 point on a share nine times in ten, but another choice of orbitals often changes a share by 10 to 60% of itself, and typically moves a centre by 0.1 eV, or by 0.3 for an early metal's d and 0.7 for a metal's p."}, "notes": ["Our DFT code projects the states on free atoms' orbitals, made orthogonal by Löwdin's method, and our own script averages over energy, so counts and shares are approximate.", "A shell's centre is the mean energy of the middle 80% of its filled states, over all its element's atoms, and its marks are the means around their 10% and 90% points. Its count includes its share of the bonds, so a formally empty shell has one too.", "What a shell has below the lowest energy that is counted, as in the 2s bands of N, O and F, is left out, so its count can be short.", "Energies are from the Fermi level, and states are counted down to −12 eV. A shell may have gaps between its marks, so its centre is a mean and needn't be a level. Weight in a distant band can pull a mark far out, and the centre too.", "Densities of states are of both spins, and are converged to about 5%, except beside narrow peaks and in dips. Those at the Fermi level are averaged over about 0.1 eV, so beside a steep edge they take in its tail.", "The rest of the states lies in shells that aren't named, such as most elements' outer s, or in no orbital, as between the atoms. Most metals' empty p shells aren't projected on, so their neighbours' counts and shares take in part of that weight.", "The d shell of Yb is wide enough to take in part of the neighbours' states, so its weight in the filled states and at the Fermi level can be too high.", "These states are calculated without spin–orbit coupling, which would split Yb 4f.", "The remaining notes are on the crystal's structure and ground state.", "r²SCAN binds trivalent Yb too weakly, by about 0.6 eV for each Yb atom beyond its usual error, and divalent YbCl₂ by 0.4, in our tests against measurement. It also puts Yb's filled 4f levels too high, which narrows the gap of a compound of divalent Yb or closes it.", "The magnetic orders were compared without spin–orbit coupling, which is strong on Ru, and can change which is lowest.", "r²SCAN can give a metal moments that are too large, or that the real one lacks, and can choose the wrong order."], "caution": "The crystal's structure or ground state is in some doubt; see the notes after the results.", "structure": {"origin_choice": 2, "cell": {"a": 10.084}, "sites": [["Yb", "16c", 0, 0, 0], ["Ru", "16d", 0.5, 0.5, 0.5], ["O", "8a", 0.125, 0.125, 0.125], ["O", "48f", 0.4139, 0.125, 0.125]], "relaxed_in": "r²SCAN", "starting_structure": "a calculated one from the Materials Project"}, "values": {"filled_shells": {"Yb 5d": {"electrons_per_atom": 1.0, "centre_eV": -4.64, "lower_mark_eV": -6.8, "upper_mark_eV": -2.1}, "Yb 4f": {"electrons_per_atom": 13.1, "centre_eV": -1.98, "lower_mark_eV": -2.9, "upper_mark_eV": -1.1}, "Ru 4d": {"electrons_per_atom": 5.8, "centre_eV": -3.75, "lower_mark_eV": -7.2, "upper_mark_eV": -0.5}, "O 2p": {"electrons_per_atom": 4.9, "centre_eV": -4.24, "lower_mark_eV": -6.8, "upper_mark_eV": -1.9}}, "states_at_the_fermi_level_per_eV_per_atom": null, "mean_states_per_eV_per_atom_in_ranges_from_the_fermi_level": {"−1.5 to 0 eV": 0.78, "−0.3 to 0 eV": 0.44, "0 to 0.3 eV": 0.63, "0 to 1.5 eV": 0.36}, "shares_at_the_fermi_level_percent": {"Yb 4f": 72, "Ru 4d": 16, "O 2p": 10, "Yb 5d": 1, "the rest": 1}, "states_at_the_fermi_level_per_eV_per_atom_of_its_element": null}, "ground_state": {"method": "r²SCAN", "program": "our DFT code", "energy_above_hull_meV_per_atom": 0, "magnetic_order": "antiferromagnetic", "kind_of_order_is_decided_in_this_method": false}, "notes_on_the_results": {"notes": ["No value is given for the states at the Fermi level, since the states vary too steeply with energy there for an average to describe them.", "Within 1.5 eV of the Fermi level the density of states, per eV and atom and averaged over about 0.1 eV, is highest (2.16) at −1.20 eV. It stays above half of that from −1.38 to −0.88 eV. Within 1.5 eV of the Fermi level it is lowest (0.053) at the upper end of that range.", "The remaining notes are on the crystal's structure and ground state.", "The magnetic order is undecided, since the lowest states are too close to rank with confidence.", "The magnetic order is in doubt, since the runs that ranked the orders may have filled the orbitals differently.", "In its magnetic order, a distortion shifts atoms by up to 0.02 Å, which is averaged out in the structure that is given.", "With an open 4f shell on Yb, the crystal may really have a gap: in our tests r²SCAN left none in NaYbS₂, to which HSE06 gave 2.2 eV.", "Spin–orbit coupling's changes are from two runs, with it and without it. The run without it is a repeat with damped mixing, since a first one ended in another state. The run without it has the ground state's energy to within 3 meV per atom, and no repeat with it ended clearly lower, though a few starts can't rule out a lower state."]}, "run_times": {"this_property": ["Our DFT code, r²SCAN single point with density of states, 2 runs (22 atoms, 13×13×13 k-mesh for the density of states, spin-polarised): 6.7 min (7×7×7 k-mesh) and 19 min (11×11×11 k-mesh) on 32 vCPUs (AMD EPYC).", "Our DFT code, r²SCAN single point with density of states, with its SCF unconverged (22 atoms, 11×11×11 k-mesh, 13×13×13 k-mesh for the density of states, spin-polarised): 11 min on 16 vCPUs (AMD EPYC).", "Together these used 17 vCPU-hours."]}}